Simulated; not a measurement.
{"material": "amorphous Ta₃₉Ti₃₃Zr₂₈ oxide", "nominal_atomic_percent": {"O": 68.7, "Ta": 12.21, "Ti": 10.33, "Zr": 8.76}, "how_its_cells_were_made": "The learned potential PET-MAD-S 1.6 cooled 6 melts of about 98 atoms (starting temperature 4100 to 4400 K) at 90 to 98 K/ps, with its pressure corrected to DFT's, to 45% of their starting temperature, and then to 300 K in a few ps. VASP, in r²SCAN+rVV10 without spin, then relaxed each glass's atoms and volume at 0 K. Springs kept the hot anions from pairing. So fast a quench leaves more disorder than a real glass has, and the composition may really crystallise or unmix.", "cell": "Number 4 of 6. One cell's values scatter about the glass's.", "atoms_in_the_cell": {"O": 68, "Ta": 12, "Ti": 10, "Zr": 9}, "structure": {"method": "A learned potential's quench, last relaxed in r²SCAN+rVV10 by our DFT code.", "cubic_cell_side_angstrom": 10.669, "positions_angstrom": {"O": [[5.97, 6.64, 3.21], [6.86, 2.76, 1.07], [8.09, 1.5, 9.58], [7.83, 4.09, 9.39], [8.44, 9.0, 7.75], [5.07, 3.74, 10.35], [3.75, 7.09, 4.21], [2.96, 4.71, 8.67], [6.32, 9.14, 2.82], [2.7, 3.09, 0.65], [8.56, 7.69, 2.75], [5.52, 4.83, 7.94], [10.46, 3.75, 4.86], [7.45, 5.96, 0.6], [0.8, 9.18, 0.71], [3.08, 7.72, 8.85], [8.65, 10.65, 3.4], [6.1, 4.95, 5.41], [5.84, 2.33, 8.32], [3.02, 2.1, 8.37], [7.44, 1.89, 4.49], [9.95, 1.08, 1.28], [9.92, 5.56, 1.58], [4.5, 1.85, 6.22], [7.56, 0.9, 7.08], [6.24, 10.55, 9.2], [3.57, 9.47, 5.59], [2.23, 5.2, 4.09], [1.42, 10.41, 7.11], [8.47, 5.41, 4.02], [7.74, 8.78, 5.01], [5.55, 7.57, 6.3], [8.22, 6.52, 6.23], [5.88, 10.45, 5.36], [5.4, 1.14, 2.84], [8.74, 3.36, 2.89], [5.8, 8.46, 0.54], [7.02, 0.3, 0.95], [2.11, 1.21, 4.69], [1.81, 5.87, 10.54], [9.68, 0.11, 5.93], [10.37, 8.21, 5.63], [10.46, 3.43, 0.11], [1.1, 1.11, 10.14], [10.08, 0.01, 8.72], [0.33, 5.42, 7.08], [4.76, 1.29, 0.43], [10.14, 5.96, 9.44], [1.21, 2.92, 6.67], [0.82, 3.3, 2.69], [6.89, 6.71, 8.68], [4.73, 6.24, 10.36], [0.01, 6.35, 4.06], [2.27, 7.19, 6.4], [8.8, 9.47, 10.55], [3.05, 7.65, 1.28], [4.01, 9.96, 8.14], [0.77, 8.26, 8.15], [1.9, 0.65, 1.98], [3.94, 9.81, 3.03], [8.21, 3.67, 6.42], [3.54, 4.19, 5.95], [3.68, 9.81, 0.44], [9.88, 2.62, 8.05], [4.01, 4.9, 1.92], [1.57, 8.47, 3.48], [3.69, 2.92, 3.64], [6.03, 3.91, 3.23]], "Ta": [[10.17, 9.34, 7.16], [6.95, 7.42, 1.88], [8.99, 7.26, 4.67], [7.45, 3.84, 4.48], [7.96, 0.04, 5.12], [2.24, 9.29, 1.97], [3.33, 4.87, 0.06], [9.31, 4.87, 10.59], [5.31, 10.29, 1.48], [2.72, 8.97, 7.24], [4.12, 3.47, 7.58], [1.1, 2.16, 1.16]], "Ti": [[10.15, 4.71, 3.14], [6.26, 1.85, 10.21], [10.38, 10.41, 10.67], [1.84, 6.95, 4.61], [8.02, 2.56, 8.0], [4.01, 8.05, 10.47], [8.04, 10.26, 9.11], [10.25, 3.91, 6.65], [6.53, 6.24, 6.9], [6.31, 5.36, 9.67]], "Zr": [[1.39, 6.31, 8.56], [4.38, 5.12, 4.04], [4.0, 0.9, 4.43], [8.16, 1.5, 2.23], [1.11, 1.49, 8.14], [5.46, 0.45, 7.35], [5.23, 8.5, 4.52], [1.84, 3.17, 4.7], [4.87, 2.94, 1.8]]}}, "density": {"method": "The volume that VASP's r²SCAN+rVV10 gave after the learned potential's quench.", "known_error": "It was 4% from the measured density (root mean square) in 45 oxide glasses and dense films.", "g_per_cm3": 6.23}, "thermal_conductivity": {"method": "Calculated by the harmonic theory of Allen and Feldman, in r²SCAN+rVV10 without spin, by our plane-wave PAW DFT code. That relaxed the cell's atoms again at its volume, to 0.003 eV/Å, and found its force constants by perturbation theory, at 500 eV and Γ. They were interpolated to 4×4×4 wavevectors, with the long-ranged forces of the Born charges. A mode's diffusivity sums its couplings to the others by the heat flux, and we gave that sum's delta function a Gaussian's standard deviation of 1.2 meV, which is four spacings of the lower half of the modes. The modes have Bose–Einstein statistics, and the structure is frozen at every temperature. Anharmonicity, the long free paths of sound waves, any electrons' heat and a film's interfaces are left out.", "known_error": "It usually reads low, and it failed its check on films. For about 55 bulk oxide glasses at room temperature, it gave a median 0.8 of the measured value, and 0.65 to 1.1 for eight in ten. About a quarter of those were measured as diffusivities, which we multiplied by our own heat capacities. For 19 oxide and nitride films the median was 0.8 too, but that range was 0.5 to 1.6, and it predicted the changes between one laboratory's films no better than assuming none. In–Zn and In–Ga–Zn oxides read 0.45 to 0.75, and no oxide of Hf or Zr could be checked. Other temperatures are nearly unchecked, and the cold values can be much lower still, as Si₃N₄'s was at 100 K.", "at_300_k_w_per_m_k": 0.872, "along_x_y_and_z_at_300_k_w_per_m_k": [0.818, 0.865, 0.933], "by_temperature_w_per_m_k": {"100 K": 0.398, "150 K": 0.571, "200 K": 0.703, "250 K": 0.801, "300 K": 0.872, "400 K": 0.964, "500 K": 1.02, "600 K": 1.05}}, "dielectric_response": {"method": "Perturbation theory in r²SCAN+rVV10 by our DFT code, on a shifted 2×2×2 mesh, with the ions' part from the harmonic modes at Γ. One soft mode can dominate that part in a cell.", "known_error": "These weren't themselves checked against measurements. In 356 oxide cells both constants were a median 2% above those of a method in VASP, whose static constant erred by about 25% against measured oxides. That one was 1.6 to 1.8 times too high for five of nine films with much La or Zr, and only 0.4 to 0.6 of the four highest measured constants, those of Nb₂O₅, SrTa₂O₆, LaLuO₃ and a bismuth borate.", "electronic_dielectric_constant": 4.87, "static_dielectric_constant": 22.5, "mean_born_charges_e": {"O": -2.54, "Ta": 6.27, "Ti": 4.98, "Zr": 5.33}}, "run_times": ["r²SCAN+rVV10 relaxation, perturbation theory with a field and Allen–Feldman sums in our DFT code (99 atoms): 470 s on 16 vCPUs (AMD EPYC)."]}